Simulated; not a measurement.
{"formula": "Rb2Cd(SeO3)2", "space_group": "R-3m", "property": "lattice thermal conductivity", "of": {"temperature_K": 600}, "method": {"name": "the phonons' Boltzmann equation with three-phonon, four-phonon and isotope scattering, and wave-like tunnelling between branches, on forces from r²SCAN", "program": "The DFT code, phono3py 4.13 and FourPhonon 1.3, with our own scripts for the force constants", "known_error": "In our tests near 300 K, some in PBEsol, crystals that were too anharmonic for this method or had imaginary modes came out at 0.3 to 4 times the measured value."}, "notes": ["Wavevectors q are in the reciprocal axes of the conventional cell.", "The remaining notes are on the crystal's structure and ground state.", "The gap in r²SCAN is typically 20 to 30% too narrow, by our tests."], "caution": "Some of these results are doubtful; see the notes after them.", "structure": {"cell": {"a": 5.756, "c": 19.718}, "sites": [["Rb", "6c", 0, 0, 0.1968], ["Cd", "3a", 0, 0, 0], ["Se", "6c", 0, 0, 0.3732], ["O", "18h", 0.1546, 0.8454, 0.5903]], "relaxed_in": "r²SCAN", "starting_structure": "a measured one from the Crystallography Open Database"}, "values": {"conductivity_W_per_m_K": null}, "ground_state": {"method": "r²SCAN", "program": "dft", "energy_above_hull_meV_per_atom": 0, "magnetic_order": "none"}, "notes_on_the_results": {"notes": ["The conductivity isn't settled, since at 600 K the calculated widths of its phonons are on average 14.3% of their frequencies, and we trust this perturbation theory only up to 8%. Without four-phonon scattering, whose calculated rates are unsure once they are so high, the mean width would be 6.5%. The fitted force constants give no imaginary phonon.", "The solution itself came to 0.85 W/(m K), as a mean over directions. That and the figures below may be far off, and count as no values. In our tests, crystals that were too anharmonic mostly came out at 0.4 to 0.9 times their measured conductivities, but CuI at 4 times. The force constants were fitted to the forces in 92 randomly displaced supercells, with Born charges found by perturbation theory with r²SCAN.", "By direction, the solution came to 0.99 W/(m K) in the plane of a and b, and 0.56 along c.", "The heat capacity is 2.27 MJ/(m³ K). In displacements as large as classical thermal motion's, the cubic forces are 26% of the harmonic ones. The strongest bonds set that figure, which says little of a loosely held atom. Over all the modes, most of which carry little heat, the phonons' widths are on average 14.3% of their frequencies, and would be 6.5% without four-phonon scattering. Four-phonon collisions make 34% of the scattering of those that carry the heat.", "Half of the heat is carried by phonons below 41 cm⁻¹, and nine tenths below 222, in a spectrum that reaches 815 and whose widest gap runs from 494 to 709. Half is carried by free paths of over 3.5 nm, in modes that hold 1.2% of the heat capacity. Half is carried by phonons that are faster than 2.0 km/s, and half by those that live longer than 1.8 ps. These medians follow whichever modes still carry the heat, so more scattering can raise them.", "By frequency, in steps of 100 cm⁻¹ from zero, the shares of the heat are 80, 7, 3, 1, 2, 0, 0 and 6%. By branch, counted from the lowest at each wavevector, the first 6 carry 20, 23, 23, 5, 3 and 2%, and the other 27 together 24%.", "These are the 8 modes with the largest shares of the heat on this mesh of 729 wavevectors, each with its number of equivalent wavevectors, its frequency, speed and lifetime, and their joint share: branch 3 at q = (1/9, 0, 0), ×6, 34 cm⁻¹, 4.4 km/s, 4.9 ps, 7.0%; branch 3 at q = (1/9, 0, 1/3), ×6, 36 cm⁻¹, 4.0 km/s, 3.7 ps, 3.5%; branch 2 at q = (1/9, 0, 0), ×6, 18 cm⁻¹, 2.3 km/s, 7.8 ps, 3.1%; branch 3 at q = (0, 1/9, 1/3), ×6, 38 cm⁻¹, 4.1 km/s, 2.9 ps, 2.9%; branch 1 at q = (1/9, 0, 0), ×6, 13 cm⁻¹, 1.8 km/s, 12 ps, 2.8%; branch 2 at q = (0, 1/9, 1/3), ×6, 21 cm⁻¹, 2.5 km/s, 7.6 ps, 2.7%; branch 2 at q = (1/9, 0, 1/3), ×6, 22 cm⁻¹, 2.5 km/s, 6.5 ps, 2.4%; branch 3 at q = (0, 0, 1/3), ×2, 21 cm⁻¹, 3.6 km/s, 9.2 ps, 2.3%. The modes nearest Γ also stand for the longer waves that the mesh misses, so their shares, and those of the lowest frequencies, depend on the mesh. The four-phonon rates are sampled at random, so the lifetime and share of a mode that is scattered mostly that way can be far off.", "It would be 47% higher without four-phonon scattering, the same with one isotope of each element, and the same by relaxation times, which treat every collision as resisting the flow. Tunnelling between modes gives 44% of it, or 0.37 W/(m K), which is left out of the shares of the heat above. Our own correction for the longest sound waves, which phono3py's mesh samples poorly, gives 7% of the conductivity. In grains of 100 nm, whose walls scatter every phonon, it is 0.81 W/(m K), or 95% as much. That includes 0.37 W/(m K) of tunnelling, which was calculated again with the walls' scattering added to the modes' widths. Of the heat in those grains, tunnelling aside, half is carried below 47 cm⁻¹ and nine tenths below 240, and the lowest three branches carry 64%. With tunnelling, the conductivity within such a grain is 0.95 W/(m K) along a, 0.95 along b and 0.52 along c. Tunnelling isn't calculated again for the mean values without four-phonon scattering and with one isotope of each element, but is held at 0.37 W/(m K).", "By the fitted force constants, the lowest optical mode at Γ is 72 cm⁻¹, moving the atoms mostly perpendicular to c, with 66% of its kinetic energy on Rb and 19% on Cd; and the lowest mode of the waves that double the cell, at q = (0, 0, 3/2), is 39 cm⁻¹, moving the atoms mostly perpendicular to c, with 37% of its kinetic energy on Cd, 36% on Se and 23% on O. Under 40 cm⁻¹ the fit can be off by tens of cm⁻¹, and can hide a weak instability. A mode can be low because its atoms are heavy, so these shares needn't show which atom is held most loosely.", "At 600 K its phonons are strongly damped. Heat then also shifts their frequencies, which is left out, and can change the value by a third or more.", "A separate calculation of its harmonic spectrum, by frozen waves, found no imaginary mode at its own wavevectors."]}, "run_times": {"this_property": ["Drawing of randomly displaced supercells: 2 s on 4 vCPUs (AMD EPYC).", "r²SCAN single point, 54 runs: from 11 s (33 atoms, 6 k-points) to 32 s (44 atoms, 2×2×2 k-mesh) on 4 vCPUs (AMD EPYC), summing to 19 min.", "r²SCAN single point, 42 runs (55 atoms): from 8 s (6 k-points) to 22 s (2×2×2 k-mesh) on 16 vCPUs (AMD EPYC), summing to 7.6 min.", "r²SCAN DFPT permittivity and Born charges with their ground state (11 atoms, 4×4×4 k-mesh, further k-points of its own for the field's response): 11 s on 16 vCPUs (AMD EPYC).", "phono3py and FourPhonon, phonon Boltzmann transport with three-phonon scattering and randomly sampled four-phonon processes, after a fit of force constants to given forces (11 atoms, 729 three-phonon q-points): 2.6 min on 16 vCPUs (AMD EPYC).", "Together these used 4.0 vCPU-hours."]}}